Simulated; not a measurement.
{"formula": "Zr6FeRh5", "space_group": "Cmmm", "property": "orbital make-up of the electronic states", "method": {"name": "r²SCAN, with Löwdin's projections of the states", "program": "our DFT code", "known_error": "In our tests on 61 crystals, our DFT code and VASP agreed within 0.05 eV on a centre and 1 point on a share nine times in ten, but another choice of orbitals often changes a share by 10 to 60% of itself, and typically moves a centre by 0.1 eV, or by 0.3 for an early metal's d and 0.7 for a metal's p."}, "notes": ["Our DFT code projects the states on free atoms' orbitals, made orthogonal by Löwdin's method, and our own script averages over energy, so counts and shares are approximate.", "A shell's centre is the mean energy of the middle 80% of its filled states, over all its element's atoms, and its marks are the means around their 10% and 90% points. Its count includes its share of the bonds, so a formally empty shell has one too.", "Energies are from the Fermi level, and states are counted down to −12 eV, or −17 for Zr 4d. A shell may have gaps between its marks, so its centre is a mean and needn't be a level. Weight in a distant band can pull a mark far out, and the centre too.", "Densities of states are of both spins, and are converged to about 5%, except beside narrow peaks and in dips. Those at the Fermi level are averaged over about 0.1 eV, so beside a steep edge they take in its tail.", "The rest of the states lies in shells that aren't named, such as most elements' outer s, or in no orbital, as between the atoms. Most metals' empty p shells aren't projected on, so their neighbours' counts and shares take in part of that weight.", "The remaining notes are on the crystal's structure and ground state.", "r²SCAN puts the magnetic metals Cr, Fe and Co too low in energy beside many of their compounds, so one that has been made can seem unstable, most of all where that element is among its competing phases.", "r²SCAN can give a metal moments that are too large, or that the real one lacks, and can choose the wrong order."], "structure": {"cell": {"a": 4.634, "b": 13.945, "c": 6.503}, "sites": [["Zr", "4k", 0, 0, 0.2469], ["Zr", "8n", 0, 0.3357, 0.2489], ["Fe", "2b", 0.5, 0, 0], ["Rh", "2c", 0.5, 0, 0.5], ["Rh", "4i", 0, 0.1684, 0], ["Rh", "4j", 0, 0.1691, 0.5]], "relaxed_in": "r²SCAN", "starting_structure": "a calculated one from the Alexandria database"}, "values": {"filled_shells": {"Zr 4d": {"electrons_per_atom": 2.9, "centre_eV": -2.86, "lower_mark_eV": -4.7, "upper_mark_eV": -0.5}, "Fe 3d": {"electrons_per_atom": 6.8, "centre_eV": -1.95, "lower_mark_eV": -3.6, "upper_mark_eV": -0.7}, "Rh 4d": {"electrons_per_atom": 8.3, "centre_eV": -3.28, "lower_mark_eV": -4.5, "upper_mark_eV": -1.7}}, "states_at_the_fermi_level_per_eV_per_atom": 0.78, "mean_states_per_eV_per_atom_in_ranges_from_the_fermi_level": {"−1.5 to 0 eV": 0.65, "−0.3 to 0 eV": 0.69, "0 to 0.3 eV": 0.86, "0 to 1.5 eV": 1.16}, "shares_at_the_fermi_level_percent": {"Zr 4d": 46, "Rh 4d": 34, "Fe 3d": 4, "the rest": 16}, "states_at_the_fermi_level_per_eV_per_atom_of_its_element": {"Zr 4d": 0.72, "Fe 3d": 0.4, "Rh 4d": 0.63}}, "ground_state": {"method": "r²SCAN", "program": "our DFT code", "energy_above_hull_meV_per_atom": 65, "magnetic_order": "antiferromagnetic"}, "notes_on_the_results": {"notes": ["Within 1.5 eV of the Fermi level the density of states, per eV and atom and averaged over about 0.1 eV, is highest (1.48) at +1.15 eV. Within 1.5 eV of the Fermi level it is lowest (0.42) at −1.40 eV."]}, "run_times": {"this_property": ["Our DFT code, r²SCAN single point with density of states (24 atoms, 144 k-points, 700-point k-mesh for the density of states, spin-polarised): 6.1 min on 16 vCPUs (AMD EPYC)."]}}